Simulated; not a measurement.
{"formula": "ZrO2", "space_group": "P2_1/c", "property": "the volume at which its energy is least, and the bulk modulus", "method": {"name": "AFQMC on the volume, starting from the crystal as relaxed in r²SCAN", "program": "Our DFT code; VASP 6.6.1", "in_general": "Auxiliary-field quantum Monte Carlo (AFQMC), without a constraint, in a supercell of up to 168 electrons, carried to the infinite crystal by Hartree–Fock and the random-phase approximation (RPA). It takes three volumes, without vibrations. For twelve simple crystals its volumes lay 0.9% above the measurements in Goldzak et al. (2022) on average, and r²SCAN's 1.2%. Its bulk moduli missed by 2% (at most 8%), and r²SCAN's by 3%. Our DFT code does the random walk, with harder atomic datasets than a ground state's, at their own cutoff. VASP gives Hartree–Fock and the RPA. Our own scripts choose the supercells, extrapolate in the basis and the k-mesh, and add the parts."}, "values": {"volume_by_AFQMC_in_Å³_per_atom": null, "correction_by_AFQMC_to_the_volume_in_%": null, "bulk_modulus_by_AFQMC_in_GPa": null}, "structure": {"cell": {"a": 5.154, "b": 5.226, "c": 5.332, "beta": 99.41}, "sites": [["Zr", "4e", 0.2239, 0.0422, 0.2903], ["O", "4e", 0.0503, 0.7428, 0.5224], ["O", "4e", 0.4313, 0.1673, 0.6551]], "relaxed_in": "r²SCAN", "starting_structure": "a measured one from the Crystallography Open Database"}, "notes_on_the_results": {"notes": ["Volume by AFQMC: not settled, since its energy and stress in r²SCAN don't follow the volume smoothly, as happens near a transition."]}, "run_times": {"this_calculation": ["Our DFT code, PBEsol ground state (12 atoms, 3×3×3 k-mesh): 2 s on 4 vCPUs (AMD EPYC).", "Our DFT code, r²SCAN relaxation in a fixed cell, 9 runs (12 atoms, 280 k-points): from 17 s (5 steps) to 50 s (7 steps) on 16 vCPUs, summing to 3.9 min."]}}